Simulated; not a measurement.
{"material": "amorphous Hf₀.₆Ga₀.₄O₁.₁N₀.₄₇ on InAs", "family": "amorphous insulators on silicon, germanium and other cubic channels", "design": {"channel": "InAs", "host": "Hf", "guest": "Ga", "share": 0.4, "nitrogen": 0.3}, "what": "one periodic stack of amorphous Hf₀.₆Ga₀.₄O₁.₁N₀.₄₇ and InAs(001), with two interfaces", "formula": "Ga26Hf39In48As40N34O78", "method": "A stack is periodic, with two abrupt interfaces on InAs(001), and has no native oxide, interlayer, hydrogen or fixed charge. Both of the channel's faces end in In. The insulator has just enough extra anions to take the electrons of the faces' cut bonds. The insulator was melted and quenched between the faces by the learned potential PET-MAD, with every mass set to 25 u, under restraints that keep the channel whole, its back bonds free of anions, the anions apart and the film unpolarised. Then r²SCAN relaxed it for up to about eight steps at one k-point, with the channel's inner planes held, and lined up the two sides by the potentials at their atoms. The insulator's edges are medians over 6 cells of the glass alone, which PET-MAD quenched and r²SCAN relaxed. They are from PBE0 with 1/ε∞ of exact exchange, in one snapshot of PET-MAD's zero-point and 300 K vibrations. The channel's edges are HSE06's at r²SCAN's lattice, with the valence edge raised as spin–orbit coupling raises r²SCAN's. The code is our DFT code, but for the channel's lattice and spin–orbit shift and the glass's ε∞, which are VASP's.", "check_against_measurements": {"summary": "This method failed its check, against internal photoemission from one group on 12 channels and photoemission from seven groups on silicon. Between channels, a change in the insulator's conduction edge over the channel's valence edge was 0.68 eV off (root mean square), where 0.5 was allowed and predicting no change gives 0.70. A change of insulator was 0.69 eV off for electrons, against 0.64, and 0.87 for holes, against 0.92. Without silica, both were about twice as far off as predicting no change. Against internal photoemission, the conduction edges of insulators other than silica lay 0.5 eV too low on silicon, on average, and 0.5 eV too high on germanium. Barriers for holes were 0.7 eV too high on average, and Al₂O₃'s and HfO₂'s on silicon 0.9 to 2.3 eV too high. Nine of the alloy channels weren't compared, SiGe among them. The channel's gap, which the barrier for electrons subtracts, is unchecked, as are the density, the permittivity and the bonds.", "properties": {}}, "caveats": ["The potential feels no long-range field, and it sets where the ions near the interface end up, and so the interface's dipole. Melting eight pairs again in r²SCAN moved their mean barriers by up to 0.7 eV, and the standard errors leave that out.", "A stack has a gap if r²SCAN gives it over 0.3 eV at its one k-point. The others are averaged in, and the mean is unsound if they are the majority.", "By our own rule, a cell is partly crystallised if its cations' strongest Bragg peak is over half a perfect crystal's. Glassy ones have 0.15 to 0.4 of it, and some lie between.", "The hybrid's gaps of these glasses can miss those of real films by about 2 eV either way. Silica's is 9.9 eV against a measured 8.9 (Afanas'ev and Stesmans, 2000)."], "this_stack": {"electron_barrier_ev": 2.498, "hole_barrier_ev": 1.583, "r2scan_gap_at_one_k_point_ev": 1.23}, "mean_of_all_stacks": {"electron_barrier_ev": 2.552, "hole_barrier_ev": 1.527, "percent_with_a_gap": 90.0}, "partly_crystallised": false, "strongest_bragg_peak_of_the_cations": 0.171, "mean_atom_of_the_channel_faces": {"bonds_to_insulator_anions": 2.25, "bonds_to_insulator_cations": 0.188, "bonds_along_the_face": 0.0, "share_with_under_four_bonds": 0.062}, "largest_force_left_ev_angstrom": 0.052, "quench_ps": 13.8, "structure_from_learned_potential": {"lattice_angstrom": [[12.219, 0.0, 0.0], [0.0, 12.219, 0.0], [0.0, 0.0, 32.9]], "sites_fractional": [["In", 0.0335, 0.9827, 0.4904], ["In", 0.2212, 0.2299, 0.4597], ["In", 0.0315, 0.5086, 0.4603], ["In", 0.2466, 0.7376, 0.4492], ["In", 0.4866, 0.9616, 0.4593], ["In", 0.7882, 0.2791, 0.4455], ["In", 0.4909, 0.5168, 0.4761], ["In", 0.8138, 0.7572, 0.4727], ["As", 0.1317, 0.3719, 0.4109], ["As", 0.3752, 0.1176, 0.4201], ["As", 0.1179, 0.887, 0.4188], ["As", 0.3928, 0.6181, 0.4147], ["As", 0.6148, 0.3867, 0.4238], ["As", 0.8887, 0.1043, 0.4227], ["As", 0.646, 0.8628, 0.4215], ["As", 0.8853, 0.6212, 0.4185], ["In", 0.995, 0.2408, 0.3711], ["In", 0.2487, 0.9992, 0.371], ["In", 0.0023, 0.7556, 0.3713], ["In", 0.2572, 0.5018, 0.3689], ["In", 0.4986, 0.2501, 0.3732], ["In", 0.7511, 0.0015, 0.3727], ["In", 0.5127, 0.7572, 0.3711], ["In", 0.7468, 0.5023, 0.3723], ["As", 0.125, 0.125, 0.325], ["As", 0.375, 0.375, 0.325], ["As", 0.125, 0.625, 0.325], ["As", 0.375, 0.875, 0.325], ["As", 0.625, 0.125, 0.325], ["As", 0.875, 0.375, 0.325], ["As", 0.625, 0.625, 0.325], ["As", 0.875, 0.875, 0.325], ["In", 0.0, 0.0, 0.2785], ["In", 0.25, 0.25, 0.2785], ["In", 0.0, 0.5, 0.2785], ["In", 0.25, 0.75, 0.2785], ["In", 0.5, 0.0, 0.2785], ["In", 0.75, 0.25, 0.2785], ["In", 0.5, 0.5, 0.2785], ["In", 0.75, 0.75, 0.2785], ["As", 0.125, 0.375, 0.2321], ["As", 0.375, 0.125, 0.2321], ["As", 0.125, 0.875, 0.2321], ["As", 0.375, 0.625, 0.2321], ["As", 0.625, 0.375, 0.2321], ["As", 0.875, 0.125, 0.2321], ["As", 0.625, 0.875, 0.2321], ["As", 0.875, 0.625, 0.2321], ["In", 0.0, 0.25, 0.1857], ["In", 0.25, 0.0, 0.1857], ["In", 0.0, 0.75, 0.1857], ["In", 0.25, 0.5, 0.1857], ["In", 0.5, 0.25, 0.1857], ["In", 0.75, 0.0, 0.1857], ["In", 0.5, 0.75, 0.1857], ["In", 0.75, 0.5, 0.1857], ["As", 0.125, 0.125, 0.1393], ["As", 0.375, 0.375, 0.1393], ["As", 0.125, 0.625, 0.1393], ["As", 0.375, 0.875, 0.1393], ["As", 0.625, 0.125, 0.1393], ["As", 0.875, 0.375, 0.1393], ["As", 0.625, 0.625, 0.1393], ["As", 0.875, 0.875, 0.1393], ["In", 0.9948, 0.0105, 0.0927], ["In", 0.245, 0.2527, 0.0902], ["In", 0.0019, 0.5013, 0.0952], ["In", 0.2448, 0.7554, 0.0899], ["In", 0.4912, 0.006, 0.0935], ["In", 0.7383, 0.2611, 0.0919], ["In", 0.4873, 0.5071, 0.0884], ["In", 0.7437, 0.756, 0.0961], ["As", 0.1244, 0.3948, 0.043], ["As", 0.3661, 0.1188, 0.0424], ["As", 0.109, 0.8814, 0.045], ["As", 0.3648, 0.6406, 0.0351], ["As", 0.6157, 0.3837, 0.0411], ["As", 0.8744, 0.1468, 0.0442], ["As", 0.6145, 0.8735, 0.0508], ["As", 0.8706, 0.6293, 0.053], ["In", 0.9511, 0.3246, 0.0015], ["In", 0.235, 0.9915, 0.9937], ["In", 0.9578, 0.7685, 0.0022], ["In", 0.2237, 0.5292, 0.9836], ["In", 0.5091, 0.2307, 0.9977], ["In", 0.7423, 0.0055, 0.0114], ["In", 0.5233, 0.7531, 0.9916], ["In", 0.7334, 0.5467, 0.001], ["Ga", 0.0958, 0.7352, 0.5244], ["O", 0.6612, 0.8688, 0.8996], ["N", 0.541, 0.0996, 0.7198], ["N", 0.9363, 0.6812, 0.8095], ["Hf", 0.4013, 0.8848, 0.9027], ["Ga", 0.8984, 0.9345, 0.9339], ["O", 0.122, 0.554, 0.7975], ["Ga", 0.7556, 0.348, 0.8276], ["Hf", 0.2278, 0.1875, 0.7948], ["O", 0.1009, 0.4083, 0.5096], ["O", 0.8724, 0.6465, 0.9536], ["O", 0.3598, 0.4457, 0.5126], ["Hf", 0.5862, 0.741, 0.7292], ["N", 0.062, 0.1234, 0.7954], ["Ga", 0.7018, 0.6315, 0.5526], ["N", 0.7496, 0.8338, 0.8157], ["Ga", 0.9962, 0.3851, 0.7243], ["O", 0.5232, 0.4686, 0.6738], ["O", 0.2673, 0.3377, 0.818], ["Ga", 0.5813, 0.2688, 0.8795], ["O", 0.8975, 0.8099, 0.898], ["N", 0.8419, 0.5658, 0.5515], ["O", 0.715, 0.4066, 0.5983], ["N", 0.5788, 0.6798, 0.7952], ["Hf", 0.0137, 0.6144, 0.9221], ["Hf", 0.2081, 0.5093, 0.5351], ["O", 0.2505, 0.3318, 0.9052], ["Ga", 0.4788, 0.64, 0.5746], ["O", 0.2161, 0.1422, 0.7275], ["O", 0.0818, 0.1543, 0.5798], ["Hf", 0.3315, 0.8979, 0.5364], ["O", 0.9353, 0.7914, 0.5966], ["Ga", 0.7693, 0.3928, 0.7444], ["N", 0.6173, 0.6379, 0.6038], ["Hf", 0.9692, 0.5095, 0.8249], ["Hf", 0.9173, 0.12, 0.5866], ["O", 0.9639, 0.8877, 0.7768], ["N", 0.3936, 0.8904, 0.7472], ["Hf", 0.9484, 0.6193, 0.5977], ["Ga", 0.4408, 0.6161, 0.784], ["Hf", 0.0919, 0.3526, 0.9058], ["Hf", 0.6317, 0.2644, 0.5947], ["O", 0.389, 0.3193, 0.6002], ["O", 0.7078, 0.6694, 0.8682], ["N", 0.9684, 0.8162, 0.5067], ["O", 0.3542, 0.85, 0.4802], ["Hf", 0.5443, 0.2593, 0.7067], ["O", 0.4099, 0.2674, 0.9477], ["N", 0.3341, 0.5784, 0.5859], ["N", 0.609, 0.8603, 0.6882], ["N", 0.7632, 0.7199, 0.746], ["Hf", 0.6877, 0.7777, 0.6421], ["Hf", 0.4385, 0.3351, 0.8057], ["Hf", 0.9931, 0.8381, 0.6582], ["Ga", 0.1841, 0.0591, 0.6746], ["N", 0.9884, 0.5412, 0.7239], ["N", 0.6739, 0.8968, 0.5974], ["Ga", 0.0624, 0.1136, 0.9382], ["Ga", 0.3991, 0.3182, 0.5406], ["Hf", 0.3859, 0.0558, 0.7344], ["Hf", 0.2973, 0.7849, 0.7128], ["O", 0.1498, 0.6726, 0.8885], ["O", 0.8347, 0.8023, 0.6694], ["O", 0.0967, 0.6124, 0.5653], ["Ga", 0.867, 0.8541, 0.5513], ["O", 0.2227, 0.1327, 0.8566], ["O", 0.5627, 0.586, 0.5269], ["Hf", 0.6012, 0.7944, 0.8454], ["N", 0.7298, 0.782, 0.5294], ["N", 0.2713, 0.8379, 0.8677], ["O", 0.8706, 0.009, 0.8461], ["Hf", 0.6678, 0.5102, 0.6484], ["O", 0.3357, 0.6925, 0.8128], ["Hf", 0.3997, 0.5184, 0.7058], ["O", 0.7216, 0.0765, 0.6654], ["O", 0.9862, 0.7497, 0.7135], ["Hf", 0.4089, 0.4157, 0.9092], ["O", 0.5067, 0.8935, 0.9532], ["Ga", 0.4902, 0.1076, 0.5496], ["O", 0.0791, 0.1689, 0.4944], ["Ga", 0.6453, 0.9976, 0.7072], ["N", 0.5825, 0.386, 0.9177], ["Hf", 0.7587, 0.6506, 0.8037], ["Hf", 0.1404, 0.8432, 0.9087], ["O", 0.4585, 0.7301, 0.8902], ["O", 0.3929, 0.503, 0.857], ["O", 0.9345, 0.2141, 0.6418], ["O", 0.3036, 0.7733, 0.6529], ["O", 0.9341, 0.0029, 0.6395], ["O", 0.3346, 0.5474, 0.9322], ["O", 0.0667, 0.9196, 0.8572], ["Ga", 0.5971, 0.8641, 0.549], ["O", 0.4697, 0.8982, 0.8389], ["O", 0.0463, 0.381, 0.8492], ["O", 0.5309, 0.1146, 0.6089], ["O", 0.6509, 0.1355, 0.882], ["O", 0.9068, 0.0043, 0.5442], ["Ga", 0.2257, 0.4519, 0.7846], ["N", 0.8096, 0.469, 0.7978], ["O", 0.4588, 0.7882, 0.5598], ["N", 0.6451, 0.6577, 0.965], ["Ga", 0.6647, 0.0343, 0.6166], ["O", 0.3432, 0.041, 0.6724], ["O", 0.0269, 0.2546, 0.9517], ["Hf", 0.0936, 0.9772, 0.7553], ["O", 0.8172, 0.613, 0.6391], ["Hf", 0.8501, 0.6419, 0.7009], ["Hf", 0.116, 0.5561, 0.682], ["Ga", 0.1976, 0.1278, 0.5452], ["Hf", 0.3228, 0.8668, 0.8074], ["O", 0.9082, 0.3659, 0.4751], ["O", 0.4457, 0.0522, 0.9054], ["N", 0.1974, 0.1974, 0.6456], ["Hf", 0.6104, 0.016, 0.9251], ["O", 0.6191, 0.1009, 0.9767], ["N", 0.0437, 0.9672, 0.9434], ["N", 0.5359, 0.2519, 0.541], ["O", 0.7952, 0.0452, 0.9268], ["N", 0.9274, 0.2872, 0.5624], ["Hf", 0.2245, 0.7041, 0.607], ["O", 0.1995, 0.9989, 0.5165], ["Hf", 0.7481, 0.7278, 0.9244], ["N", 0.4277, 0.6719, 0.7235], ["Ga", 0.7296, 0.3878, 0.9267], ["Ga", 0.998, 0.2927, 0.5115], ["O", 0.0784, 0.3723, 0.6747], ["N", 0.506, 0.9764, 0.5239], ["Hf", 0.2261, 0.2968, 0.6958], ["O", 0.177, 0.8175, 0.7687], ["N", 0.0901, 0.4827, 0.9441], ["Ga", 0.0747, 0.0698, 0.8488], ["O", 0.6184, 0.2839, 0.6543], ["O", 0.818, 0.4088, 0.97], ["O", 0.3878, 0.2654, 0.6832], ["N", 0.2107, 0.8002, 0.5581], ["O", 0.9817, 0.0783, 0.7265], ["Hf", 0.3189, 0.6514, 0.8741], ["N", 0.8842, 0.2835, 0.7338], ["O", 0.8253, 0.2126, 0.8159], ["O", 0.7941, 0.3162, 0.8833], ["O", 0.2506, 0.0136, 0.7878], ["Hf", 0.3253, 0.1729, 0.9055], ["O", 0.4297, 0.2705, 0.8663], ["O", 0.9691, 0.4563, 0.613], ["Hf", 0.0585, 0.3111, 0.614], ["Hf", 0.9117, 0.8495, 0.8378], ["O", 0.198, 0.6434, 0.723], ["N", 0.3934, 0.2067, 0.7725], ["N", 0.0782, 0.6791, 0.6426], ["O", 0.0006, 0.1584, 0.886], ["O", 0.2814, 0.2365, 0.5202], ["N", 0.2692, 0.4663, 0.6715], ["O", 0.7806, 0.9954, 0.734], ["O", 0.9226, 0.547, 0.879], ["O", 0.8213, 0.8648, 0.9759], ["O", 0.7713, 0.484, 0.6992], ["O", 0.216, 0.1166, 0.9463], ["O", 0.6049, 0.3283, 0.8279], ["N", 0.3821, 0.4708, 0.767], ["O", 0.147, 0.351, 0.7496], ["Ga", 0.8076, 0.8682, 0.7612], ["Ga", 0.3114, 0.4457, 0.6162], ["Hf", 0.3638, 0.1612, 0.6303], ["O", 0.7447, 0.1478, 0.5876], ["Hf", 0.877, 0.1077, 0.6834], ["Hf", 0.0607, 0.6931, 0.7642], ["O", 0.626, 0.345, 0.7468], ["O", 0.2731, 0.8869, 0.9447], ["O", 0.3339, 0.0792, 0.5752], ["O", 0.1827, 0.4017, 0.5868], ["Ga", 0.9323, 0.1848, 0.7754], ["N", 0.124, 0.9278, 0.6922], ["Ga", 0.8532, 0.4211, 0.5711], ["N", 0.1588, 0.6261, 0.4882], ["O", 0.0753, 0.743, 0.9559], ["O", 0.6474, 0.6494, 0.6845], ["Hf", 0.8265, 0.1383, 0.8744]]}, "structure_after_r2scan": {"lattice_angstrom": [[12.219, 0.0, 0.0], [0.0, 12.219, 0.0], [0.0, 0.0, 32.9]], "sites_fractional": [["In", 0.0436, 0.9725, 0.493], ["In", 0.2249, 0.2288, 0.4613], ["In", 0.0371, 0.5003, 0.4611], ["In", 0.2522, 0.7301, 0.4496], ["In", 0.4919, 0.9566, 0.4604], ["In", 0.7908, 0.2753, 0.4473], ["In", 0.4977, 0.5096, 0.4768], ["In", 0.8267, 0.7382, 0.4768], ["As", 0.1351, 0.3667, 0.4105], ["As", 0.378, 0.1142, 0.4216], ["As", 0.1221, 0.8816, 0.4201], ["As", 0.399, 0.6124, 0.4147], ["As", 0.6184, 0.3818, 0.4239], ["As", 0.8897, 0.1023, 0.4224], ["As", 0.65, 0.8565, 0.4223], ["As", 0.8896, 0.6137, 0.4184], ["In", 0.9938, 0.2397, 0.3715], ["In", 0.2493, 0.9989, 0.3721], ["In", 0.0019, 0.7551, 0.3723], ["In", 0.2573, 0.5016, 0.3696], ["In", 0.4978, 0.2475, 0.3737], ["In", 0.7491, 0.0002, 0.3736], ["In", 0.5133, 0.7583, 0.3718], ["In", 0.746, 0.5005, 0.3726], ["As", 0.125, 0.125, 0.325], ["As", 0.375, 0.375, 0.325], ["As", 0.125, 0.625, 0.325], ["As", 0.375, 0.875, 0.325], ["As", 0.625, 0.125, 0.325], ["As", 0.875, 0.375, 0.325], ["As", 0.625, 0.625, 0.325], ["As", 0.875, 0.875, 0.325], ["In", 0.0, 0.0, 0.2785], ["In", 0.25, 0.25, 0.2785], ["In", 0.0, 0.5, 0.2785], ["In", 0.25, 0.75, 0.2785], ["In", 0.5, 0.0, 0.2785], ["In", 0.75, 0.25, 0.2785], ["In", 0.5, 0.5, 0.2785], ["In", 0.75, 0.75, 0.2785], ["As", 0.125, 0.375, 0.2321], ["As", 0.375, 0.125, 0.2321], ["As", 0.125, 0.875, 0.2321], ["As", 0.375, 0.625, 0.2321], ["As", 0.625, 0.375, 0.2321], ["As", 0.875, 0.125, 0.2321], ["As", 0.625, 0.875, 0.2321], ["As", 0.875, 0.625, 0.2321], ["In", 0.0, 0.25, 0.1857], ["In", 0.25, 0.0, 0.1857], ["In", 0.0, 0.75, 0.1857], ["In", 0.25, 0.5, 0.1857], ["In", 0.5, 0.25, 0.1857], ["In", 0.75, 0.0, 0.1857], ["In", 0.5, 0.75, 0.1857], ["In", 0.75, 0.5, 0.1857], ["As", 0.125, 0.125, 0.1393], ["As", 0.375, 0.375, 0.1393], ["As", 0.125, 0.625, 0.1393], ["As", 0.375, 0.875, 0.1393], ["As", 0.625, 0.125, 0.1393], ["As", 0.875, 0.375, 0.1393], ["As", 0.625, 0.625, 0.1393], ["As", 0.875, 0.875, 0.1393], ["In", 0.9954, 0.0096, 0.0927], ["In", 0.2491, 0.2483, 0.0898], ["In", 0.0048, 0.4981, 0.095], ["In", 0.2477, 0.7528, 0.0902], ["In", 0.4918, 0.005, 0.0927], ["In", 0.7402, 0.2588, 0.0916], ["In", 0.4887, 0.5055, 0.0883], ["In", 0.7447, 0.7548, 0.0957], ["As", 0.1284, 0.3905, 0.0434], ["As", 0.3642, 0.1131, 0.0413], ["As", 0.1091, 0.8763, 0.0468], ["As", 0.3662, 0.6373, 0.0353], ["As", 0.6178, 0.3818, 0.0414], ["As", 0.8772, 0.1448, 0.0442], ["As", 0.6159, 0.8716, 0.0502], ["As", 0.8721, 0.6258, 0.0538], ["In", 0.9559, 0.3232, 0.0017], ["In", 0.2257, 0.9847, 0.9931], ["In", 0.959, 0.7644, 0.0029], ["In", 0.2221, 0.5262, 0.9845], ["In", 0.5119, 0.2265, 0.9984], ["In", 0.746, 0.0025, 0.011], ["In", 0.524, 0.7492, 0.991], ["In", 0.7375, 0.5444, 0.001], ["Ga", 0.1041, 0.7241, 0.5255], ["O", 0.6643, 0.8651, 0.9006], ["N", 0.5552, 0.1039, 0.7164], ["N", 0.9428, 0.6742, 0.8111], ["Hf", 0.4026, 0.879, 0.9037], ["Ga", 0.9022, 0.9297, 0.935], ["O", 0.1286, 0.5467, 0.7989], ["Ga", 0.7568, 0.3469, 0.8301], ["Hf", 0.2323, 0.1812, 0.7951], ["O", 0.1131, 0.394, 0.5087], ["O", 0.8732, 0.6419, 0.954], ["O", 0.3674, 0.4362, 0.5123], ["Hf", 0.5978, 0.7311, 0.7299], ["N", 0.0593, 0.1148, 0.7946], ["Ga", 0.7099, 0.6211, 0.5542], ["N", 0.7548, 0.8319, 0.8138], ["Ga", 0.0066, 0.3753, 0.7252], ["O", 0.5309, 0.4614, 0.6805], ["O", 0.2726, 0.3307, 0.8193], ["Ga", 0.5823, 0.2635, 0.8814], ["O", 0.9009, 0.8065, 0.8985], ["N", 0.8531, 0.5608, 0.5499], ["O", 0.7237, 0.4035, 0.5941], ["N", 0.5868, 0.6766, 0.7961], ["Hf", 0.0153, 0.6083, 0.9231], ["Hf", 0.216, 0.4981, 0.5352], ["O", 0.2517, 0.3281, 0.9076], ["Ga", 0.4865, 0.6298, 0.5752], ["O", 0.2328, 0.1328, 0.7291], ["O", 0.0918, 0.1455, 0.5801], ["Hf", 0.3406, 0.889, 0.5369], ["O", 0.9457, 0.7825, 0.5975], ["Ga", 0.7793, 0.3837, 0.7456], ["N", 0.6237, 0.6267, 0.6051], ["Hf", 0.9757, 0.5024, 0.826], ["Hf", 0.9283, 0.1092, 0.588], ["O", 0.9709, 0.8805, 0.7769], ["N", 0.3916, 0.8946, 0.7478], ["Hf", 0.956, 0.6095, 0.5982], ["Ga", 0.4464, 0.6148, 0.7846], ["Hf", 0.0934, 0.3471, 0.9067], ["Hf", 0.647, 0.2586, 0.5922], ["O", 0.3945, 0.3107, 0.6006], ["O", 0.7141, 0.6681, 0.868], ["N", 0.9768, 0.8051, 0.5078], ["O", 0.3599, 0.8434, 0.4803], ["Hf", 0.5588, 0.2658, 0.7027], ["O", 0.4103, 0.261, 0.9493], ["N", 0.3414, 0.5676, 0.5853], ["N", 0.6252, 0.855, 0.6912], ["N", 0.7746, 0.7101, 0.747], ["Hf", 0.6964, 0.7683, 0.643], ["Hf", 0.4418, 0.3272, 0.8076], ["Hf", 0.0046, 0.8279, 0.659], ["Ga", 0.1864, 0.0504, 0.6776], ["N", 0.9972, 0.5316, 0.7255], ["N", 0.6785, 0.8886, 0.5992], ["Ga", 0.0632, 0.1086, 0.9381], ["Ga", 0.4071, 0.3105, 0.5416], ["Hf", 0.4015, 0.0571, 0.7332], ["Hf", 0.2972, 0.789, 0.7118], ["O", 0.1513, 0.6671, 0.8903], ["O", 0.8454, 0.7907, 0.6698], ["O", 0.1046, 0.6018, 0.5656], ["Ga", 0.8762, 0.8452, 0.5526], ["O", 0.2213, 0.133, 0.8583], ["O", 0.571, 0.5761, 0.5275], ["Hf", 0.6116, 0.7953, 0.844], ["N", 0.738, 0.774, 0.5312], ["N", 0.272, 0.8334, 0.8688], ["O", 0.8692, 0.005, 0.8459], ["Hf", 0.6757, 0.495, 0.6496], ["O", 0.3422, 0.6865, 0.815], ["Hf", 0.4021, 0.5191, 0.7079], ["O", 0.7359, 0.0736, 0.6641], ["O", 0.9963, 0.7382, 0.7139], ["Hf", 0.4094, 0.4108, 0.9117], ["O", 0.509, 0.892, 0.9545], ["Ga", 0.4985, 0.1002, 0.5511], ["O", 0.085, 0.1584, 0.4932], ["Ga", 0.6594, 0.9979, 0.7063], ["N", 0.584, 0.3769, 0.9212], ["Hf", 0.7656, 0.6421, 0.8048], ["Hf", 0.1419, 0.8371, 0.9098], ["O", 0.4536, 0.7228, 0.896], ["O", 0.3944, 0.4971, 0.8598], ["O", 0.9429, 0.2061, 0.6421], ["O", 0.3164, 0.7582, 0.6524], ["O", 0.9475, 0.9926, 0.6397], ["O", 0.3345, 0.5411, 0.9349], ["O", 0.0666, 0.9169, 0.8595], ["Ga", 0.6048, 0.855, 0.5501], ["O", 0.4731, 0.8895, 0.8407], ["O", 0.0511, 0.3716, 0.8492], ["O", 0.5429, 0.1144, 0.6105], ["O", 0.6521, 0.1305, 0.883], ["O", 0.9191, 0.9941, 0.5452], ["Ga", 0.2334, 0.4453, 0.7859], ["N", 0.8156, 0.4629, 0.7986], ["O", 0.4673, 0.7778, 0.5597], ["N", 0.6474, 0.6542, 0.9653], ["Ga", 0.6745, 0.0284, 0.6166], ["O", 0.3518, 0.0332, 0.6722], ["O", 0.0275, 0.2495, 0.9521], ["Hf", 0.1022, 0.9677, 0.7566], ["O", 0.8236, 0.6019, 0.6392], ["Hf", 0.8581, 0.6316, 0.7012], ["Hf", 0.1248, 0.5503, 0.6834], ["Ga", 0.2091, 0.1186, 0.5467], ["Hf", 0.3243, 0.8617, 0.8084], ["O", 0.9143, 0.3592, 0.4764], ["O", 0.4474, 0.0481, 0.9064], ["N", 0.2047, 0.189, 0.6472], ["Hf", 0.6102, 0.012, 0.926], ["O", 0.6229, 0.0973, 0.9774], ["N", 0.047, 0.9621, 0.9467], ["N", 0.5449, 0.2449, 0.5412], ["O", 0.7988, 0.0403, 0.9282], ["N", 0.9383, 0.2783, 0.5628], ["Hf", 0.2341, 0.6933, 0.607], ["O", 0.2074, 0.9893, 0.5185], ["Hf", 0.7504, 0.7255, 0.9249], ["N", 0.4354, 0.6718, 0.7262], ["Ga", 0.7309, 0.3811, 0.9289], ["Ga", 0.0062, 0.2818, 0.5116], ["O", 0.0862, 0.3651, 0.6755], ["N", 0.5148, 0.969, 0.525], ["Hf", 0.2344, 0.2892, 0.6961], ["O", 0.1836, 0.8077, 0.77], ["N", 0.0893, 0.476, 0.9457], ["Ga", 0.0793, 0.0656, 0.8486], ["O", 0.6382, 0.3006, 0.6519], ["O", 0.8201, 0.4037, 0.9718], ["O", 0.3974, 0.2574, 0.6845], ["N", 0.2205, 0.7898, 0.5582], ["O", 0.0224, 0.069, 0.7166], ["Hf", 0.3211, 0.6453, 0.8758], ["N", 0.894, 0.2727, 0.7351], ["O", 0.8242, 0.2114, 0.818], ["O", 0.7968, 0.3116, 0.8854], ["O", 0.2393, 0.0036, 0.7944], ["Hf", 0.3271, 0.1681, 0.9067], ["O", 0.4318, 0.2662, 0.8684], ["O", 0.9758, 0.4478, 0.6128], ["Hf", 0.0658, 0.3029, 0.6146], ["Hf", 0.9157, 0.8474, 0.8382], ["O", 0.209, 0.6372, 0.7233], ["N", 0.3987, 0.192, 0.778], ["N", 0.0869, 0.6699, 0.6428], ["O", 0.0008, 0.1503, 0.8864], ["O", 0.2908, 0.2266, 0.5209], ["N", 0.2759, 0.4586, 0.6718], ["O", 0.8007, 0.9926, 0.7323], ["O", 0.9274, 0.5371, 0.8801], ["O", 0.8232, 0.8598, 0.9767], ["O", 0.7806, 0.4736, 0.6999], ["O", 0.2165, 0.112, 0.947], ["O", 0.6069, 0.3278, 0.8304], ["N", 0.3875, 0.4653, 0.7682], ["O", 0.1561, 0.3398, 0.751], ["Ga", 0.8168, 0.8609, 0.7594], ["Ga", 0.3175, 0.4368, 0.6167], ["Hf", 0.3718, 0.1516, 0.6315], ["O", 0.7557, 0.1381, 0.5856], ["Hf", 0.8934, 0.1001, 0.685], ["Hf", 0.0677, 0.6844, 0.7656], ["O", 0.637, 0.3346, 0.7476], ["O", 0.274, 0.8801, 0.9458], ["O", 0.3453, 0.0703, 0.5761], ["O", 0.1891, 0.3935, 0.587], ["Ga", 0.9333, 0.1872, 0.7805], ["N", 0.1481, 0.9063, 0.6935], ["Ga", 0.8644, 0.4141, 0.5692], ["N", 0.1655, 0.6161, 0.4883], ["O", 0.0773, 0.7361, 0.9578], ["O", 0.657, 0.6399, 0.6849], ["Hf", 0.8275, 0.1327, 0.8757]]}, "definitions": "The barrier for holes is the channel's valence edge less the insulator's, and that for electrons is the insulator's conduction edge less the channel's. By our own rule, the glass's valence edge passes over one filled level for every 20 anions, which in oxides usually puts it 0.2 to 0.7 eV under the highest, and with nitrogen can put it further. Its conduction edge passes over up to as many empty levels that are spread over fewer than ten atoms.", "run_times": ["r²SCAN and HSE06 on the channel's crystal in our DFT code (8 atoms): 52 s on 16 vCPUs (AMD EPYC).", "melt, quench and vibrations of the glass with PET-MAD, 6 runs (110 atoms): 937 to 1,235 s each on 4 vCPUs (Intel Xeon).", "r²SCAN relaxation of the glass in our DFT code, 6 runs (110 atoms): 159 to 661 s each on 16 vCPUs (AMD EPYC, Intel Xeon).", "levels of the glass in our DFT code, once with HSE06 and twice with dielectric-dependent PBE0, 6 runs (110 atoms): 504 to 989 s each on 16 vCPUs (AMD EPYC, Intel Xeon).", "melt and quench of the insulator on the channel with PET-MAD, 10 runs (265 atoms): 1,214 to 2,891 s each on 16 vCPUs (AMD EPYC).", "r²SCAN relaxation of the stack in our DFT code, 10 runs (265 atoms): 368 to 1,745 s each on 16 vCPUs (AMD EPYC, Intel Xeon)."]}